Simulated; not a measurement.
{"formula": "Pd", "space_group": "Fm-3m", "property": "barrier to an atom's migration", "of": {"atom": "Pd", "mechanism": "vacancy", "path": "the easiest"}, "method": {"name": "r²SCAN in a supercell, on paths from nudged elastic bands in the learned potential PET-OMat", "program": "The DFT code, with UPET 0.3.1 and ASE 3.30 for the paths", "known_error": "For vacancies in eight pure metals in our tests, plain r²SCAN missed measured barriers by 0.12 eV on average."}, "notes": ["The barrier is the least energy, above the lowest form of one isolated vacancy, at which the hops that were found join into an endless path. The energy to make the vacancy, its binding to other defects, and zero-point motion are left out.", "The supercell has 64 atoms and repeats every 11.1 Å, with the crystal's lattice held. The vacancy is neutral, since the crystal is a metal.", "Each energy has its own size correction, for the strain between the defect and its periodic copies, which the potential finds in a cell of 256 atoms.", "Fixed settings of the search for hops, unless a run says otherwise: BFGS relaxes the defect's forms to 0.015 eV/Å or for 150 steps, whichever comes first. A band starts with 5 to 9 images between its ends, and has springs of 1 eV/Å² and the improved tangent. FIRE moves it to 0.3 eV/Å or for 25 steps, and then, with its top image climbing and looser limits for the others, to 0.04 eV/Å or for 80 steps. A band that passes a resting place is split there. A top image that hasn't settled is then moved on its own, by BFGS. A hop is given up if its ends relax to other places, if over 0.12 eV/Å is left on its top image, or if an atom jumps over 2.2 Å between images. In a larger cell BFGS relaxes each form and saddle to 0.01 eV/Å or for 110 steps, with a saddle kept from moving along its band. Any band still running 120 minutes into the search is stopped, and so is any relaxation at 180 minutes.", "Fixed settings of DFT's correction of a hop: it takes up to 10 quasi-Newton steps, which start from the potential's force constants and move no atom over 0.2 Å. They end once the next is predicted to change the energy by under 0.02 eV, or 0.06 after the last that is allowed, and that change is added. A saddle whose first forces reach 0.15 eV/Å (rms) is also tested by a step off it."], "caution": "Some of these results are doubtful; see the notes after them.", "structure": {"cell": {"a": 3.912}, "sites": [["Pd", "4a", 0, 0, 0]], "relaxed_in": "r²SCAN", "starting_structure": "a measured one from the Crystallography Open Database"}, "values": {"barrier_eV": 1.04, "path_crosses_the_crystal": "in all three directions", "hops_calculated_in_DFT": [{"between": "two Pd sites", "length_Å": 2.77, "direction": "along ⟨110⟩", "saddle_above_the_lowest_form_eV": 1.04}], "neighbours_of_the_moving_atom": {"at_the_limiting_saddle": "4 Pd at 2.54 Å", "nearest_other_atom_there": "Pd at 2.98 Å", "nearest_Pd_there_had_they_not_moved": "2.40 Å", "nearest_Pd_when_it_is_on_its_lattice_site": "12 at 2.77 Å"}, "size_correction_in_the_barrier_eV": 0.02, "by_the_learned_potential_alone": {"barrier_eV": 0.98, "energies_along_the_limiting_hop_without_size_correction_eV": [0.0, 0.28, 0.76, 0.96, 0.79, 0.3, 0.0], "limiting_hop_bows_by_Å": 0.0}}, "ground_state": {"method": "r²SCAN", "program": "dft", "energy_above_hull_meV_per_atom": 0, "magnetic_order": "ferromagnetic"}, "notes_on_the_results": {"notes": ["The potential's own values, the neighbours at the saddle and the size corrections come from structures that the learned potential PET-OMat relaxed and DFT didn't. The potential was trained on PBE.", "For the vacancy and the saddle, DFT's energy is that of a structure which the potential relaxed and DFT didn't, since DFT's forces on it were already small.", "The supercell's net moment is 25.8 μB with the vacancy at rest, and 25.3 at the saddle, where the moving Pd has 0.3. Each was started from one pattern of spins, and other states of the spins or orbitals, which weren't searched, could shift the barrier.", "On the potential's vacancy and saddle, r²SCAN found forces of 0.03 eV/Å (rms), so small that the energy to be gained by relaxing was only estimated.", "For such a defect a potential can be much farther from DFT than for a simple ion in a salt. To the potential this lattice is squeezed, with a mean pressure of 4.0 GPa, which can shift its own values. PET-OMat takes no spins as input, and learned mostly from parallel ones.", "In the supercell the potential has 0.96 eV for the saddle that limits its own easiest path, and on the same structures, with no atom moved, a second potential, MACE-MPA-0, has 1.05 eV.", "The search follows a limited number of forms and hops, and can miss a lower path. Of 2 candidate hops, 1 was followed to a saddle.", "The remaining notes are on the crystal's structure and ground state.", "Learned potentials relaxed some other structures of this formula and put them higher, and DFT didn't calculate them, so one may still be lower.", "DFT often gives a metal weak moments that the real one lacks, so this one's may not be real."]}, "run_times": {"this_property": ["The learned potential PET-OMat, relaxations and nudged elastic bands for a vacancy's hops (63 atoms, at least 1 path, minima and saddles relaxed again with 255 atoms): 33 s on 16 vCPUs (AMD EPYC).", "The learned potential PET-OMat, finite-difference Hessian to precondition DFT's steps, 2 runs (63 atoms): 45 s each on 4 vCPUs (AMD EPYC).", "r²SCAN single point, 2 runs (63 atoms, 4×4×4 k-mesh, spin-polarised): 2.5 to 15 min each on 16 vCPUs (AMD EPYC).", "Together these used 4.9 vCPU-hours."]}}